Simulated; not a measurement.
{"title": "A matched pair for the selective deposition of Mo: Mo(PhEt)₂, with no inhibitor, on Mo(110) and on fluorinated Al₂O₃", "precursor": "Mo(PhEt)₂ [bis(ethylbenzene)molybdenum]", "co-reactant": "H₂ [hydrogen]", "series": ["Selective deposition: each precursor, with no inhibitor, on two surfaces. The first is bare Mo(110), and the second is amorphous Al₂O₃ with 7.2 F per nm²", "Selective deposition: Mo(PhEt)₂ [bis(ethylbenzene)molybdenum], with no inhibitor, on two surfaces. The first is bare Mo(110), and the second is each member in turn"], "method": "Plane-wave PAW DFT, on periodic slabs. Learned potentials quenched any glass and proposed the poses and paths, and r²SCAN+rVV10 refined the lowest, so it gives the structures, bond lengths and charges. The other functionals' energies are single points on those structures, with hybrids only where the slab has a gap. A lower pose or path may exist, and only a few sorts of first reaction were searched.", "known_errors": "Such calculations failed our test of whether they predict a measured selectivity. A kinetic rule, which we fixed beforehand, turned their energies into a call of growth on one surface, on the other, or with no selectivity. It was right for 22 of 50 published cases (44%), where always saying “no selectivity” is right for 25. Of the 25 selective cases it got 6 and had 3 backwards, and it called 9 of the other 25 selective. Where all the functionals agreed it was right for 19 of 38. On 24 further cases it got 11, as does that same guess. This tests the slabs, the energies and that rule together, and says nothing of any one energy's accuracy. The simpler comparisons of rates that are given here weren't tested themselves, and neither they nor the methods' agreement should be read as a forecast of whether or where a film grows. Each surface is one small, ideal patch, which is taken to stay as it is. A rate is that of the most reactive site that was found, however scarce, so a face with few such sites can seem as reactive as one with many. Steps, grain boundaries, dirt, later reactions, the precursor's decomposition in the gas and the growth of nuclei are left out, so a ratio of first steps' rates isn't a film's selectivity. This method's transition states missed our check against measurements: r²SCAN+rVV10 put 18 of 19, mostly of small molecules on silicon and metals, lower against the gas than experiments do, and was off by 0.38 eV on average (76% of their mean size, or 3.7 decades in a rate at 250 °C), and rev-vdW-DF2 by 0.30 eV (59%). A second check judged r²SCAN+rVV10's mean errors by pass marks that we fixed beforehand. Its measurements are mostly of small molecules, and its desorptions mostly of weakly bound ones, near 200 K. The 55 free-energy barriers to desorption from metals were 22% off, mostly too high, which passes, but is no better than guessing one value for all (rev-vdW-DF2 was 30% off, mostly too low, and misses). Without Au and Ag r²SCAN+rVV10's error is 32%, which would miss. The 31 on bare oxides and graphite were 18% off, which passes (rev-vdW-DF2 was 29% off, and misses). The 20 prefactors of desorption were 1.5 decades off, mostly too high, which only just passes, but is no better than guessing one value for all. The 16 free-energy barriers to a first reaction on metals were 26% off, mostly too low, which misses (rev-vdW-DF2 was 26% off, mostly too low, and misses). The 14 free-energy barriers to a layer's decomposition on metals were 51% off, mostly too high, which misses, and is no better than guessing one value for all (rev-vdW-DF2 was 50% off, and misses). The worst was four times too high, in a perfect layer that left its fragments no free site, and 3 more layers gave no value. The 10 chances that a precursor reacts at a collision were 4.2 decades off, too high in 8, which misses, and is no better than guessing one value for all (rev-vdW-DF2 was 4.0 decades off, too high in 8, and misses). About half of those references are our estimates from the dose that saturates a face, whereas the calculation is for its best site. The 12 chances that H₂ or CH₄ reacts at a collision with a metal were 1.6 decades off, too high in 12, which passes (rev-vdW-DF2 was 1.0 decades off, too high in 10, and passes). The 43 full layers' densities were 27% off, which misses. On metals the outcome was right for 42 of 43 molecules that react on heating, and 18 of 27 that leave whole, which misses. Another 5 of its slowest cases hadn't ended. No rate was checked for a precursor of Mo, Ru or Hf, on a native oxide, or for any precursor on a layer. The fluorinated Al₂O₃ slab isn't in its lowest form. The values here count from the slab as it was prepared, unless they say otherwise.", "definitions": "Energies are electronic ones, in eV, with no zero-point term. A binding energy, a top and a reaction energy count from the surface and the molecule apart, and are negative where they lie lower. A reaction's top is its highest saddle, or what stands in for one, and its products may lie higher still. Its barrier is that top above the whole molecule's bound state, as it's given. No barrier was searched between that state and the gas or a path's start, so the desorption barrier is taken as the binding's size. A reaction's values are those of the site where its path was followed, and its product may lie lower at another. A table of the fastest reaction's rates takes each method's own fastest at each temperature. A star marks what is bound to the surface, and ·H a molecule or ligand that has taken up a hydrogen.", "rates": {"about": "Rates are by transition-state theory, from each named method's energies on r²SCAN+rVV10's structures, with a value for each temperature. The spread is the range of the methods' logarithms. rev-vdW-DF2 and optB88-vdW are close kin, so their agreement shows little. Gases are ideal, with their translation, rigid rotation, symmetry number and spin. Calculated vibrations are r²SCAN+rVV10's harmonic ones, of the whole molecule and of the surface's light atoms that it engages. A small imaginary one counts as real, and any under 50 cm⁻¹ is raised to that. Estimated vibrations come from a rule of ours, which turns a gas's rigid motions into soft vibrations and is fitted to calculated ones, so their prefactors are only typical ones. On 919 calculated states, most of them outside that fit, it misses the free energy's thermal part by 12% on average (about 13-fold in a rate at 280 °C), and by far more with bulky ligands, so it's shifted to match a like calculated state where there is one. Every site is taken to cover 0.2 nm², to match the calculated one, to ignore its neighbours and to trap each molecule that strikes it while it's empty. Desorption follows from that by detailed balance. “At once” marks a constant over kT/h, about 10¹³ s⁻¹, where this theory fails and no spread is given. A reaction's rate is how fast an unreacted site is converted for good, if that were its only reaction. A product can fall back until its by-product leaves, or until a further step uses it up, which is assumed to take a second. Only the time that a site spends unreacted is counted, so a rate can exceed that step's. An H atom that splits off an arriving molecule on a metal is assumed not to return. The rate includes the wait for a molecule, so it can't exceed the collisions, and methods that all reach that limit may still differ on the barrier. Tunnelling, other conformers and a weakly bound molecule's free gliding are left out, so the spread isn't the whole error. These are single steps on an ideal face, and not rates of growth.", "celsius": [150, 250, 350], "pressures_Pa": {"precursor": 10, "co-reactant": 100}}, "surfaces": {"Mo(110)": {"is": "bare Mo(110)", "work_function_eV": {"r²SCAN+rVV10": 4.74}}, "fluorinated Al₂O₃": {"is": "amorphous Al₂O₃ with 7.2 F per nm²", "note": "This is one patch of 1.1 nm² of one glass, whose sites differ from each other and from other patches'.", "slab's_band_edges_from_the_vacuum_eV": {"r²SCAN+rVV10": {"highest_filled": -8.39, "lowest_empty": -3.87}, "HSE06-D3(BJ)": {"highest_filled": -9.28, "lowest_empty": -3.72}}}}, "precursor_on_the_clean_surfaces": {"fluorinated Al₂O₃": {"cell": "2.22 nm², 206 atoms before the gas, 1×1 k-points and 570 eV", "whole_molecule": {"held_by": "1 bond between its C and the face's Al", "shortest_distances_Å": {"its C to the face's Al": 2.26}, "bader_charge_of_the_bound_molecule_e": 0.1, "binding_energy_eV": {"r²SCAN+rVV10": -1.3, "rev-vdW-DF2": -1.16, "optB88-vdW": -1.43, "HSE06-D3(BJ)": -1.4, "spread": "0.27 eV (21%)"}, "vibrations": "calculated", "desorption": {"log10_prefactor_per_second_at_250_C": 18.3, "log10_rate_constant_per_second": {"r²SCAN+rVV10": [4.3, 7.0, 8.8], "rev-vdW-DF2": [6.0, 8.4, 9.9], "optB88-vdW": [2.8, 5.8, 7.8], "HSE06-D3(BJ)": [3.1, 6.0, 8.0], "spread": [3.2, 2.6, 2.1]}}}, "fastest_reaction_by_r²SCAN+rVV10_at_250_C": {"equation": "Mo(PhEt)₂ → Mo(PhEt)* + PhEt", "doubts": ["Some of these results are doubtful; see the notes after them."], "sort": "loss of its PhEt to the gas", "lengths_at_its_top_Å": {"Mo–C, parting": 2.85, "Mo–F, forming": 2.23}, "reaction_energy_with_the_by_product_in_the_gas_eV": {"r²SCAN+rVV10": 1.68, "rev-vdW-DF2": 1.58, "optB88-vdW": 1.34, "HSE06-D3(BJ)": 1.71, "spread": "0.37 eV (22%)"}, "desorption_barrier_of_the_by_product_eV": {"r²SCAN+rVV10": 0.67, "rev-vdW-DF2": 0.54, "optB88-vdW": 0.75, "HSE06-D3(BJ)": 0.68, "spread": "0.21 eV (31%)"}, "vibrations": "calculated", "log10_prefactor_per_second_at_250_C": 13.7, "notes_on_the_results": {"doubts": ["A stretch of its way has no located saddle, and a higher one may lie there.", "One of its bonds parts where no saddle was located, so its saddle is that of another stage."]}}}}, "co_reactant_on_the_clean_surface": {"Mo(110)": {"cell": "1.12 nm², 64 atoms before the gas, 3×3 k-points and 510 eV", "whole_molecule": {"held_by": "2 bonds between its H and the face's Mo", "shortest_distances_Å": {"its H to the face's Mo": 1.88}, "its_most_stretched_bond": "H–H, by 17%", "bader_charge_of_the_bound_molecule_e": -0.17, "binding_energy_eV": {"r²SCAN+rVV10": -0.5, "rev-vdW-DF2": -0.4, "optB88-vdW": -0.35, "spread": "0.15 eV (30%)"}, "vibrations": "calculated", "desorption": {"log10_prefactor_per_second_at_250_C": 14.5, "log10_rate_constant_per_second": {"r²SCAN+rVV10": [9.2, 10.2, 10.9], "rev-vdW-DF2": [10.3, 11.1, 11.7], "optB88-vdW": [10.9, 11.6, 12.1], "spread": [1.7, 1.4, 1.2]}}}, "fastest_reaction_by_r²SCAN+rVV10_at_250_C": {"equation": "H₂ → H* + H*", "sort": "scission of its H–H bond", "lengths_at_its_top_Å": {"H–H, parting": 1.06}, "bader_charge_of_the_gas's_atoms_at_its_end_e": -0.98, "barrier_eV": {"r²SCAN+rVV10": 0.05, "rev-vdW-DF2": 0.07, "optB88-vdW": 0.08, "spread": "0.03 eV"}, "top_eV": {"r²SCAN+rVV10": -0.45, "rev-vdW-DF2": -0.34, "optB88-vdW": -0.27, "spread": "0.18 eV (40%)"}, "reaction_energy_eV": {"r²SCAN+rVV10": -1.62, "rev-vdW-DF2": -1.41, "optB88-vdW": -1.33, "spread": "0.29 eV (18%)"}, "vibrations": "calculated"}, "log10_rate_of_the_fastest_reaction_per_site_per_second": {"r²SCAN+rVV10": [6.3, 6.2, 6.2], "rev-vdW-DF2": [6.3, 6.2, 6.1], "optB88-vdW": [6.2, 6.2, 6.1], "spread": [0.1, 0.0, 0.1]}}}, "comparison": {"about": "These are calculated steps on ideal slabs, and no forecast of whether or where a film grows, even where the methods agree. A rule that we built on such steps called 22 of 50 published cases of selective deposition rightly (44%), where always saying “no selectivity” gets 25. What follows comes from the same states as the rates above. The precursor's uptake is how often an empty site gains it for at least a second. Where the bound molecule stays that long, every collision is assumed to count, less any that a calculated saddle before that state turns back. Otherwise it's the collisions times the chance of its likeliest reaction that leaves its central atom there. It has a range where a product can fall back or carry that atom off, or where the whole molecule, if it ignored its neighbours, would fill most sites but leaves within a second, as the further step that uses that state up takes a second or no time. Where r²SCAN+rVV10 has a by-product leave within that second, its calculated exit is the further step, and gives no range.", "log10_of_the_precursor's_uptake_on_Mo(110)_over_that_on_fluorinated Al₂O₃": {"r²SCAN+rVV10": [19.7, 16.1, 14.1], "rev-vdW-DF2": [19.1, 16.2, 14.3], "optB88-vdW": ["0.0 to 15.7", 12.6, 10.9], "spread": [19.7, 3.6, 3.4]}, "at_250_C": "By r²SCAN+rVV10, on Mo(110) the precursor binds by 4.0 eV and stays, and is assumed to be taken up at every collision, which is an upper limit, as any barrier on its way in is left out. On Mo(110) its bound state already has a bond far longer than in the gas, and so is partly reacted. On fluorinated Al₂O₃ the precursor is taken up by reacting (Mo(PhEt)₂ → Mo(PhEt)* + PhEt), at under 10^-10 s⁻¹. On fluorinated Al₂O₃ part of that reaction's way has no calculated top, so the rate may be too high. On fluorinated Al₂O₃ that reaction may have an easier way than the one that is given, so the rate may be too low. Its calculated uptake is at least tenfold faster on Mo(110) by all 3 methods."}, "run_times": {"about": "Measured hours of all the calculations that this pair draws on, most of which other records share. A card is a GPU.", "programs": ["dft", "dft", "PET-MAD-S 1.6.0", "dft-python", "simple-dftd3 1.7"], "r²SCAN+rVV10": {"core_hours": 1316.15}, "rev-vdW-DF2": {"core_hours": 55.48}, "optB88-vdW": {"core_hours": 45.38}, "HSE06-D3(BJ)": {"core_hours": 46.42}, "searches, and other runs": {"core_hours": 264.51, "card_hours": 0.08}}}